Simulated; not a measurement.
{"formula": "Rb3IrH6", "space_group": "Fm-3m", "property": "refractive index and optical absorption", "method": {"name": "r²SCAN with spin–orbit coupling, by independent particles, with the shift that would give HSE06's gap without the coupling, and without excitons, local fields or phonons", "program": "dft", "known_error": "In our tests it missed 15 measured gaps of compounds of Tl, Pb or Bi by 0.4 eV on average, mostly too low, and eight refractive indices were 4% too high."}, "notes": ["Each transition is smeared by 0.1 eV, which limits how well an onset is placed.", "If this gap lies between the filled and the empty d levels of Ir, excitations within that shell can absorb light far below it.", "The onsets share the error of HSE06's gap. In our tests on nine compounds of Pd, Pt or Ir without moments, none an oxide, fluoride or chloride, HSE06 missed the measured gap by 0.3 eV on average, either way.", "The remaining notes are on the crystal's structure and ground state.", "The gap in r²SCAN is typically 20 to 30% too narrow, by our tests.", "With spin–orbit coupling a gap in r²SCAN is usually too narrow, so it needn't be nearer the real one than the gap without."], "values": {"refractive_index_at_long_wavelengths": 1.81, "electronic_permittivity": 3.26, "refractive_index_at_589_nm": 1.85, "abbe_number": 29, "onset_of_direct_absorption_at_1_per_μm_eV": 4.96, "onset_above_band_gap_eV": 0.81, "onset_of_direct_absorption_at_10_per_μm_eV": 5.63, "direct_absorption_at_589_nm_per_μm": 0, "efficiency_of_an_ideal_solar_cell_0.5_μm_thick_by_direct_absorption_percent": 0.0}, "structure": {"cell": {"a": 8.681}, "sites": [["Rb", "4a", 0, 0, 0], ["Rb", "8c", 0.25, 0.25, 0.25], ["Ir", "4b", 0.5, 0.5, 0.5], ["H", "24e", 0.3071, 0, 0]], "relaxed_in": "r²SCAN", "starting_structure": "a calculated one from the Alexandria database"}, "ground_state": {"method": "r²SCAN", "program": "dft", "energy_above_hull_meV_per_atom": 0, "magnetic_order": "none"}, "notes_on_the_results": {"notes": ["Every transition is moved up by 0.93 eV, which without the coupling would make the least direct gap 4.52 eV, as in HSE06. The coupling narrows r²SCAN's least direct gap by 0.32 eV, to 3.27 eV, which the shift makes 4.20 eV. It narrows r²SCAN's band gap by 0.37 eV, and the same change turns the 4.52 eV in HSE06 into 4.15 eV.", "Direct absorption that is under 1 per μm, but can still matter in a thick piece, begins at the least direct gap of 4.20 eV.", "Up to 11 eV, the mean ε₂, smoothed by 0.1 eV, has a peak of 6.3 at 6.5 eV.", "Without the coupling, by the same functional and shift, absorption would reach 1 per μm at 5.18 eV, which is 0.66 eV above its band gap of 4.52 eV; the index at 589 nm would be 1.85; the Abbe number would be 29.0; a film's efficiency would be 0.0%."]}, "run_times": {"this_property": ["HSE06 single point with band energies (10 atoms, 3×3×3 k-mesh, bands at 4 k-points): 7 s on 16 vCPUs (Intel Xeon).", "r²SCAN+SOC single point with band energies (10 atoms, 4×4×4 k-mesh, with a search for the band edges over many further k-points): 6 s on 16 vCPUs (AMD EPYC).", "r²SCAN+SOC single point with independent-particle optics (10 atoms, 5×5×5 k-mesh, 30×30×30 k-mesh for the optics, 128 bands): 2.3 min on 16 vCPUs (AMD EPYC).", "r²SCAN single point with independent-particle optics (10 atoms, 5×5×5 k-mesh, 30×30×30 k-mesh for the optics, 64 bands): 25 s on 16 vCPUs (AMD EPYC).", "r²SCAN single point with independent-particle optics (10 atoms, 5×5×5 k-mesh, 64 bands, k·p interpolation between the k-points): 9 s on 4 vCPUs (AMD EPYC).", "Together these used 48 vCPU-minutes."]}}